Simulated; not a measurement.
{"formula": "Na2WTe4O12", "space_group": "C2/c", "property": "spin–orbit splittings at the band edges", "method": {"name": "r²SCAN with spin–orbit coupling", "program": "dft", "known_error": "In our tests on 11 semiconductors with no atom heavier than tellurium, r²SCAN's split-off energies were typically 5% under the measured ones (in Carrier and Wei, arXiv:cond-mat/0403409), while its gaps are usually too narrow, and its spin splittings have had only one test against measurement (Sakano et al., arXiv:1205.3005)."}, "notes": ["The bands, and so the gap, were made self-consistent with spin–orbit coupling, with no atom moved.", "The crystal has an inversion, which with time reversal keeps every level twofold, so no band's spins are split.", "Coordinates of k are in the reciprocal axes of the conventional cell.", "The remaining notes are on the crystal's structure and ground state.", "In a wide-gap oxide of Ti, V, Nb, Ta, Mo or W, the gap in r²SCAN is typically 0 to 15% below the measured edge of absorption, by our tests."], "structure": {"cell": {"a": 17.386, "b": 5.754, "c": 11.294, "beta": 104.73}, "sites": [["Na", "8f", 0.2117, 0.2347, 0.2661], ["W", "4e", 0, 0.3378, 0.25], ["Te", "8f", 0.0954, 0.2146, 0.5971], ["Te", "8f", 0.1561, 0.3234, 0.936], ["O", "8f", 0.0134, 0.3777, 0.6361], ["O", "8f", 0.0246, 0.1437, 0.1442], ["O", "8f", 0.1092, 0.398, 0.339], ["O", "8f", 0.1596, 0.1484, 0.7533], ["O", "8f", 0.1628, 0.4876, 0.5899], ["O", "8f", 0.2431, 0.0741, 0.0731]], "relaxed_in": "r²SCAN", "starting_structure": "a measured one from the Crystallography Open Database"}, "values": {"r²SCAN_gap_without_the_coupling_eV": 3.41, "r²SCAN_gap_with_the_coupling_eV": 3.33, "valence_top_at": "near k = (0, 0, 0.33)", "conduction_bottom_at": "Γ", "valence_spin_splitting_meV": 0, "valence_spin_splitting_coefficient_α_eV_Å": 0, "conduction_spin_splitting_meV": 0, "conduction_spin_splitting_coefficient_α_eV_Å": 0}, "ground_state": {"method": "r²SCAN", "program": "dft", "energy_above_hull_meV_per_atom": 0, "magnetic_order": "none"}, "notes_on_the_results": {"notes": ["Without the coupling, neither edge is a threefold level that lies clear of the other bands, so no split-off energy is given."]}, "run_times": {"this_property": ["r²SCAN+SOC single point with band energies (38 atoms, 25 k-points, with a search for the band edges over many further k-points): 50 s on 16 vCPUs (AMD EPYC)."]}}